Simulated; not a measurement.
{"formula": "Ti2Ni2SnSb", "space_group": "I-42d", "property": "electric field gradients and quadrupole couplings", "method": {"name": "r²SCAN", "program": "our DFT code", "known_error": "In our tests on 74 crystals, 83 quadrupole couplings of various elements lay typically 10% from the measured ones, and within 25% four times in five, though small ones can be far off."}, "notes": ["The gradients are for atoms at rest. Vzz is the tensor's principal value of largest size. A coupling is the size of eQVzz/h, for the isotope's tabulated quadrupole moment Q (Stone, IAEA, INDC(NDS)-0833, 2021).", "Spin–orbit coupling is left out, which can move the gradients at and beside Sn and Sb. In our tests it moved some heavy elements' by next to nothing, and Bi's in Bi₂Se₃ by over half.", "The gradient at Ni is less sure than the known error says. In our repeats of gradients over 0.3 × 10²¹ V/m² that passed our other checks, our DFT code's and VASP's sizes differed by over a quarter at 17 of 48 sites of Ni and 12 of 44 of Ir, against 4% of all others."], "caution": "Some of these results are doubtful; see the notes after them.", "values": {"sites": {"Ti": {"Vzz_1e21_V_per_m2": 0.74, "asymmetry": 0.95, "isotope": "49Ti", "quadrupole_coupling_size_MHz": 4.39, "highest_NQR_line_MHz": 0.85}, "Ni": {"Vzz_1e21_V_per_m2": 0.91, "asymmetry": 0.91, "isotope": "61Ni", "quadrupole_coupling_size_MHz": 3.56, "highest_NQR_line_MHz": 2.01}, "Sn": {"Vzz_1e21_V_per_m2": -0.7, "asymmetry": 0.0}, "Sb": {"Vzz_1e21_V_per_m2": 0.97, "asymmetry": 0.0, "Vzz_axis": "along c", "isotope": "121Sb", "quadrupole_coupling_size_MHz": 12.7, "highest_NQR_line_MHz": 3.82}}}, "structure": {"cell": {"a": 5.903, "c": 11.816}, "sites": [["Ti", "8c", 0, 0, 0.2479], ["Ni", "8d", 0.2546, 0.25, 0.125], ["Sn", "4a", 0, 0, 0], ["Sb", "4b", 0, 0, 0.5]], "relaxed_in": "r²SCAN", "starting_structure": "a guess, made by putting other elements into another crystal's structure, and relaxing or resizing it with learned potentials"}, "ground_state": {"method": "r²SCAN", "program": "our DFT code", "energy_above_hull_meV_per_atom": 10, "magnetic_order": "none"}, "notes_on_the_results": {"notes": ["By Löwdin's projections, Sb's p orbital along the axis of Vzz holds 1.30 electrons, and the two across it 1.30 each on average. These counts move charge from anions to cations, so they compare only between sites with like neighbours, and to about 0.03 electron. In our tests an imbalance of under 0.2 electron followed the gradient poorly.", "At Ti, Ni and Sn, a coarser mesh of k-points may change the gradient by up to a quarter, or by 0.04 × 10²¹ V/m² where it is small.", "Where the asymmetry is near 1, Vzz's sign and axis say little."]}, "run_times": {"this_property": ["Our DFT code, r²SCAN single point with electric field gradients (12 atoms, 972 k-points): 20 s on 16 vCPUs (AMD EPYC).", "Our DFT code, r²SCAN single point with electric field gradients (12 atoms, 432 k-points): 45 s on 4 vCPUs (AMD EPYC).", "Our DFT code, r²SCAN single point (12 atoms, 432 k-points): 58 s on 4 vCPUs (AMD EPYC).", "Together these used 12 vCPU-minutes."]}}